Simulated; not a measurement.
{"formula": "ScZrInGa", "space_group": "P4mm", "property": "magnetic ground state among collinear orders", "method": {"name": "r²SCAN", "program": "dft", "known_error": "On metals with no moment on V to Ni or in an f shell in our tests, it told rightly whether a magnet has a net moment or is an antiferromagnet in 4 of 7, gave moments to 7 of 18 that have no magnetic order, and made weak magnets' moments several times too large. Its competing phases and elements may have used any of our builds. Put on one zero, their energies agreed within 0.13 meV per atom in nine of ten, but about one magnetic run in fifty ended in another state."}, "notes": ["The moments are spins alone, and a site's is that within a sphere whose radius is about 0.4 of its atom's shortest bond.", "The polarisation is averaged over about 0.1 eV.", "r²SCAN can give a metal moments that are too large, or that the real one lacks, and can choose the wrong order."], "caution": "Some of these results are doubtful; see the notes after them.", "values": {"magnetic_order": "ferromagnetic", "kind_of_order_is_decided_in_this_method": false, "net_moment_μB_per_formula_unit": 0.59, "magnetisation_T": 0.084, "site_moments_μB": {"Sc": 0.34, "Zr": 0.06}, "spin_polarisation_at_fermi_level_percent": 28, "list_of_orders": [{"order": "parallel spins", "energy_meV_per_magnetic_atom": 0}, {"order": "spins opposed in none of the Sc–Sc pairs at 3.08 Å, none at 4.36 Å and all at 8.55 Å", "energy_meV_per_magnetic_atom": 1.5}, {"order": "spins opposed in half of the Sc–Sc pairs at 3.08 Å, all at 4.36 Å and all at 8.55 Å", "energy_meV_per_magnetic_atom": 13.7}, {"order": "spins opposed in half of the Sc–Sc pairs at 3.08 Å, all at 4.36 Å and none at 8.55 Å", "energy_meV_per_magnetic_atom": 16.6}]}, "structure": {"cell": {"a": 3.087, "c": 8.524}, "sites": [["Sc", "1a", 0, 0, 0], ["Zr", "1a", 0, 0, 0.4568], ["In", "1b", 0.5, 0.5, 0.7285], ["Ga", "1b", 0.5, 0.5, 0.2263]], "relaxed_in": "r²SCAN", "starting_structure": "a calculated one from the Alexandria database"}, "ground_state": {"method": "r²SCAN", "program": "dft", "energy_above_hull_meV_per_atom": 93}, "notes_on_the_results": {"notes": ["By their coarse meshes of k-points, the list's energies can be several meV off.", "The magnetic order is undecided, since the lowest states are too close to rank with confidence. One of them has opposed spins and no net moment, and the values are for another.", "This is the lowest state found from eight collinear starts. The list's distances and energies, per Sc, are from rougher runs with fewer k-points, on the structure relaxed from parallel spins. With the two compared states relaxed and with the full k-points, the best other state lies 2.3 meV per Sc higher. The list leaves out further states, from +34 up."]}}